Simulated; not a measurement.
{"formula": "Ca6Al7O16", "space_group": "I-43d", "property": "band gap", "method": {"name": "HSE06, without phonons or spin–orbit coupling", "program": "dft", "known_error": "In our tests HSE06 closed several narrow gaps, of up to 0.3 eV, and an optical one of 0.75 eV. A zero can also be false where the real crystal has a lower symmetry."}, "notes": ["The calculation keeps the crystal's symmetry, so it could miss a gap that needs orbitals or charges to order, or atoms to pair."], "values": {"band_gap_eV": 0.0}, "structure": {"cell": {"a": 11.995}, "sites": [["Ca", "24d", 0.112, 0, 0.25], ["Al", "12a", 0.375, 0, 0.25], ["Al", "16c", 0.233, 0.233, 0.233], ["O", "16c", 0.0661, 0.0661, 0.0661], ["O", "48e", 0.0353, 0.0558, 0.6501]], "relaxed_in": "r²SCAN", "starting_structure": "a calculated one from the Materials Project"}, "ground_state": {"method": "r²SCAN", "program": "dft", "energy_above_hull_meV_per_atom": 0, "band_gap_eV": 0.0, "magnetic_order": "none"}, "notes_on_the_results": {"notes": ["The remaining notes are on the crystal's structure and ground state.", "The ground state's Fermi level lies about 0.9 eV above a gap of about 4.0 eV, with 2 electrons between them for every 58 atoms."]}, "run_times": {"this_property": ["HSE06 single point with band energies (58 atoms, 3×3×3 k-mesh, bands at 5 k-points): 5.2 min on 32 vCPUs (AMD EPYC)."]}}